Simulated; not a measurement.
{"formula": "Rb3KAu2Sb2", "space_group": "Pm", "property": "band gap", "method": {"name": "HSE06, without phonons or spin–orbit coupling, but for the values that name the coupling", "program": "dft", "known_error": "In our tests on 150 semiconductors to which it gave 1 to 4 eV, HSE06 missed the measured gap by 0.3 eV on average, and was up to about 1 eV too narrow in ionic ones."}, "notes": ["The change that spin–orbit coupling makes to the gap is from HSE06 made self-consistent with it.", "In our tests on 16 gaps under 4 eV, HSE06 with the coupling was 0.2 eV narrower than measured on average, and it can be 1 eV narrower in an ionic crystal.", "Coordinates of k are in the reciprocal axes of the conventional cell."], "values": {"band_gap_eV": 1.58, "gap_type": "direct", "valence_top_at": "Γ", "conduction_bottom_at": "Γ", "least_direct_gap_eV": 1.58, "band_gap_with_spin_orbit_eV": 1.51, "least_direct_gap_with_spin_orbit_eV": 1.51}, "structure": {"cell": {"a": 6.488, "b": 6.695, "c": 6.891, "beta": 107.61}, "sites": [["Rb", "1a", 0, 0, 0], ["Rb", "1a", 0.3498, 0, 0.6753], ["Rb", "1b", 0.0325, 0.5, 0.3111], ["K", "1b", 0.6866, 0.5, 0.6359], ["Au", "2c", 0.5139, 0.2517, 0.1619], ["Sb", "1a", 0.7675, 0, 0.4255], ["Sb", "1b", 0.2692, 0.5, 0.8866]], "relaxed_in": "r²SCAN+rVV10", "starting_structure": "a calculated one from the Open Quantum Materials Database"}, "ground_state": {"method": "r²SCAN+rVV10", "program": "dft", "energy_above_hull_meV_per_atom": 3, "band_gap_eV": 1.28, "band_gap_with_spin_orbit_eV": 1.21, "magnetic_order": "none"}, "notes_on_the_results": {"notes": ["The valence bands are as high at the zone-boundary point k = (0.5, 0, −0.5), to within 0.01 eV."]}, "run_times": {"this_property": ["HSE06 single point with band energies, 2 runs (8 atoms): 7 s (20 k-points, bands at 1 k-point) and 67 s (48 k-points, bands at 4 k-points) on 16 vCPUs.", "HSE06+SOC single point with band energies (8 atoms, 20 k-points, bands at 1 k-point): 68 s on 16 vCPUs (AMD EPYC).", "Together these used 38 vCPU-minutes."]}}